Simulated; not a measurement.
{"formula": "CuBrCl", "space_group": "Cm", "property": "orbital make-up of the electronic states", "method": {"name": "r²SCAN+U+rVV10 (U = 3 eV on Cu), with Löwdin's projections of the states", "program": "our DFT code", "known_error": "In our tests on eleven compounds of Cr to Ni, VASP's U, which acts on other orbitals than our DFT code's, gave the d states 1 to 9 points more of the valence edge, in one made the lowest empty state another band's, and moved the d states' centre up by up to 0.4 eV and the anion's p down by up to 0.6 in the five where those were compared, while another choice of orbitals often changes a share by 10 to 60% of itself."}, "notes": ["Our DFT code projects the states on free atoms' orbitals, made orthogonal by Löwdin's method, and our own script averages over energy, so counts and shares are approximate.", "A shell's centre is the mean energy of the middle 80% of its filled states, over all its element's atoms, and its marks are the means around their 10% and 90% points. Its count includes its share of the bonds, so a formally empty shell has one too.", "Energies are from the valence-band top, and states are counted down to −12 eV, or −17 for Br 4p and Cl 3p. A shell may have gaps between its marks, so its centre is a mean and needn't be a level. Weight in a distant band can pull a mark far out, and the centre too.", "The U lowers the filled states of the shell that it acts on and raises the empty ones, so these figures depend on its size.", "The shares of the highest filled and the lowest empty state are means over any states that are degenerate with them. Those within 0.3 eV can differ, since a flatter band nearby can outweigh that state.", "The rest of the states lies in shells that aren't named, such as most elements' outer s, or in no orbital, as between the atoms. Most metals' empty p shells aren't projected on, so their neighbours' counts and shares take in part of that weight.", "These states are calculated without spin–orbit coupling, which would split Br 4p.", "The remaining notes are on the crystal's structure and ground state.", "In our tests on five chlorides and bromides, the gap in r²SCAN with a U was up to 1.5 eV too narrow.", "r²SCAN+U+rVV10 can choose the wrong magnetic order, or give one to a crystal that really has none."], "caution": "The crystal's structure or ground state is in some doubt; see the notes after the results.", "values": {"filled_shells": {"Cu 3d": {"electrons_per_atom": 9.4, "centre_eV": -3.4, "lower_mark_eV": -5.0, "upper_mark_eV": -1.8}, "Br 4p": {"electrons_per_atom": 5.4, "centre_eV": -2.07, "lower_mark_eV": -4.5, "upper_mark_eV": -0.4}, "Cl 3p": {"electrons_per_atom": 5.5, "centre_eV": -2.49, "lower_mark_eV": -4.7, "upper_mark_eV": -0.8}}, "shares_within_0.3_eV_of_the_valence_band_top_percent": {"Br 4p": 57, "Cl 3p": 26, "Cu 3d": 16, "the rest": 1}, "shares_within_0.3_eV_of_the_conduction_band_bottom_percent": {"Cu 3d": 47, "Br 4p": 31, "Cl 3p": 21, "the rest": 2}, "shares_of_the_highest_filled_state_percent": {"Br 4p": 55, "Cl 3p": 30, "Cu 3d": 14, "the rest": 1}, "shares_of_the_lowest_empty_state_percent": {"Cu 3d": 53, "Br 4p": 26, "Cl 3p": 19, "the rest": 3}}, "structure": {"cell": {"a": 6.931, "b": 3.385, "c": 6.906, "beta": 121.49}, "sites": [["Cu", "2a", 0, 0, 0], ["Br", "2a", 0.4939, 0, 0.7476], ["Cl", "2a", 0.5084, 0, 0.2278]], "relaxed_in": "r²SCAN+U+rVV10 (U = 3 eV on Cu)", "starting_structure": "a calculated one from the Open Quantum Materials Database"}, "ground_state": {"method": "r²SCAN+U+rVV10", "program": "our DFT code", "energy_above_hull_meV_per_atom": 5, "magnetic_order": "antiferromagnetic"}, "notes_on_the_results": {"notes": ["The remaining notes are on the crystal's structure and ground state.", "In its magnetic order, a distortion shifts atoms by up to 0.01 Å, which is averaged out in the structure that is given.", "The electrons with a U may settle in several states, and this is the lowest that a search found in this cell."]}, "run_times": {"this_property": ["Our DFT code, r²SCAN+U+rVV10 single point with density of states (12 atoms, 100 k-points, 800-point k-mesh for the density of states, spin-polarised): 73 s on 16 vCPUs (AMD EPYC)."]}}